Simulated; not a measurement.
{"material": "amorphous SiO₂/largely crystalline HfO₂ with an oxide layer of 50% Ba and 50% Tl", "family": "dipole layers between amorphous silica and largely crystalline hafnia", "design": {"dopant": "Tl", "codopant": "Ba", "share": 50}, "added_cations_1e14_per_cm2": {"Ba": 3.63, "Tl": 3.63}, "method": "Learned potentials made this structure. NEP89 quenched the two films, and PET-MAD relaxed them, and then, with every mass set to 25 u, melted the middle of the stack at 5000 K, held it at 3200 K for 4.5 ps, cooled it to 1400 K in 9 ps and then to 100 K, and relaxed it. r²SCAN at 500 eV (PAW, Γ point, dipole correction) then relaxed it for up to 12 steps, towards 0.12 eV/Å. Atoms tagged 0 stayed where the potentials put them, and those tagged 2 moved as one body. The undoped stacks' and crystalline oxides' values were calculated beforehand in the DFT code, with the same PAW files. A threshold shift is the vacuum step of a blank, which is the same stack with a layer of HfO₂, less this stack's.", "check_against_measurements": "This method missed its check: for six elements, differences between mean shifts were 0.32 V off, where 0.25 was allowed and predicting no change gives 0.44. That supports a large change's direction, and not its size. The other quantities are unchecked. No measured shift was compared for Ba. No measured shift was compared for Tl.", "limits": "There is no silicon channel, gate metal or fixed charge, and the layer was put at the interface by hand. The potentials have no explicit long-range electrostatics. PET-MAD's energies favour large dipoles more than r²SCAN's do, so it probably exaggerates differences between layers. The slab's free faces can set its gap. The melt's height is fixed by an assumed volume for each oxide, which the added thickness mostly repeats.", "note": "This is one small glass. Its step scatters from glass to glass by 0.6 to 1.2 V, depending on the layer, so only the mean of many is a prediction. A state's shares are as the DFT code divides it among the atoms, and another division would give other shares.", "zero_of_the_shifts": "The blank only adds HfO₂ to HfO₂, which should shift nothing, yet its vacuum step lies 0.26 ± 0.05 V from that of the stack with no layer, for an unknown cause. So the zero of these shifts is unsure by about that much, and those from the blank were mostly more negative than the measured ones.", "threshold_shift_of_all_cells_V": {"mean": -1.198, "standard_error": 0.087, "cells": 123, "mean_from_the_stack_with_no_layer": -0.944}, "r2SCAN": {"vacuum_step_hafnia_less_silica_eV": -0.803, "slab_gap_eV": 3.187, "highest_filled_state_shares": {"O": 0.65, "Si": 0.01, "Hf": 0.03, "Ba": 0.03, "Tl": 0.28}, "lowest_empty_state_shares": {"O": 0.3, "Si": 0.02, "Hf": 0.02, "Ba": 0.05, "Tl": 0.62}, "threshold_shift_V": -0.172, "largest_force_left_eV_per_angstrom": 0.518, "dopants": {"Ba": {"effective_coordination_number": 5.13, "oxygen_bond_angstrom": 2.719, "share_of_its_oxygens_on_Si": 0.47, "share_of_its_oxygens_on_Hf": 0.53}, "Tl": {"effective_coordination_number": 2.7, "oxygen_bond_angstrom": 2.465, "share_of_its_oxygens_on_Si": 0.2, "share_of_its_oxygens_on_Hf": 0.8}}, "Si_O_Si_bridges": 46, "oxygens_on_one_Si": 4, "O_O_bonds": 0}, "structure_from_the_learned_potentials": {"cell_angstrom": [10.5, 10.5, 30.0], "elements": "O O O O O O Si O Si Si Si O O O O O Si Si Si O O O O O O Si Si Si O O O Si O O O O Si O O O O Si O O O O Si Si O O Si Si O O Si O O O O O Si Si Si Si O O O Si O O O Si O O Hf O O Hf O Hf O O O Hf O Hf O O O O Hf O Hf Hf Hf Hf O O O O O O Hf O O O Hf O Hf O O O O Hf O O Hf Hf O O O Hf O O Hf O Hf O O O Hf Hf O O O Hf Hf O O O O Hf O O Ba O Ba Tl Ba Tl O Ba O O Tl O Tl O", "tags": "10111001101101000101001001100010000101111001000010001111001111100101010121112212222122111221211121121122211112112222121221122112211122122111222111111111111111", "positions_angstrom": [[7.988, 2.74, 9.973], [5.072, 6.774, 6.792], [5.24, 7.899, 10.907], [7.698, 4.326, 11.848], [0.503, 8.284, 12.317], [7.881, 7.636, 6.455], [1.552, 8.604, 6.797], [7.598, 8.683, 11.385], [4.163, 4.695, 9.996], [4.148, 9.952, 6.63], [7.748, 10.269, 11.77], [3.524, 3.276, 10.65], [2.979, 3.093, 6.699], [3.72, 5.597, 11.27], [3.766, 5.393, 8.522], [9.77, 1.144, 8.886], [4.413, 2.364, 6.931], [5.145, 0.398, 13.576], [8.202, 1.289, 9.29], [3.47, 4.759, 14.096], [1.189, 4.68, 8.281], [5.832, 3.13, 6.623], [1.511, 0.191, 12.751], [2.469, 7.542, 7.662], [9.342, 5.638, 5.734], [0.575, 6.751, 11.851], [4.294, 2.061, 11.449], [9.357, 4.074, 6.18], [6.7, 7.83, 8.646], [0.802, 9.751, 7.661], [0.991, 6.582, 10.286], [0.252, 5.694, 9.142], [4.373, 0.968, 6.082], [9.897, 6.681, 8.142], [2.63, 5.498, 6.199], [7.568, 6.409, 10.465], [3.447, 0.871, 9.084], [5.868, 2.4, 11.418], [0.698, 9.932, 10.279], [5.778, 4.444, 9.902], [9.603, 6.15, 12.264], [7.42, 2.819, 6.902], [1.883, 1.278, 8.9], [1.581, 5.917, 12.798], [0.444, 3.66, 6.092], [4.423, 2.023, 8.519], [1.805, 4.212, 6.824], [0.62, 0.262, 8.9], [6.629, 0.268, 12.864], [3.784, 10.035, 8.222], [9.432, 7.019, 6.601], [6.34, 7.835, 7.069], [4.168, 1.632, 13.013], [9.67, 4.865, 10.045], [6.758, 7.788, 10.304], [3.896, 7.15, 13.17], [8.34, 2.939, 5.494], [7.462, 1.465, 7.836], [4.505, 9.493, 13.086], [3.863, 0.718, 10.633], [3.218, 5.683, 12.837], [8.635, 5.455, 11.158], [4.154, 8.334, 12.043], [3.541, 6.37, 7.247], [8.438, 3.956, 7.578], [7.451, 0.246, 10.206], [2.795, 9.296, 5.924], [6.808, 3.493, 10.754], [5.598, 9.187, 6.504], [9.142, 0.261, 12.321], [0.24, 7.899, 6.058], [1.406, 9.518, 11.687], [7.843, 3.093, 22.487], [3.845, 4.807, 20.781], [2.191, 6.51, 20.334], [9.195, 1.322, 20.869], [7.842, 10.094, 22.488], [4.004, 1.339, 22.985], [0.243, 1.428, 16.433], [1.339, 6.588, 24.08], [7.886, 1.341, 24.445], [10.371, 6.59, 22.686], [10.37, 3.09, 22.688], [7.883, 2.923, 20.326], [2.633, 4.839, 24.456], [1.339, 3.088, 24.08], [1.25, 4.702, 20.421], [3.603, 3.339, 18.523], [1.07, 10.356, 19.045], [7.886, 4.841, 24.443], [6.593, 3.088, 24.074], [3.78, 8.233, 20.91], [9.256, 4.839, 22.972], [2.57, 3.153, 20.288], [7.244, 6.507, 17.233], [7.955, 10.191, 20.369], [0.193, 1.339, 24.5], [1.079, 2.676, 18.997], [3.365, 1.326, 20.789], [5.447, 1.338, 24.506], [8.791, 5.142, 17.308], [5.787, 8.107, 17.353], [1.339, 10.088, 24.08], [0.192, 4.84, 24.502], [2.593, 6.592, 22.499], [6.41, 3.631, 19.229], [0.018, 4.562, 18.537], [7.827, 7.32, 15.603], [4.902, 4.822, 18.875], [10.369, 10.088, 22.689], [1.323, 8.318, 20.372], [0.495, 8.288, 16.899], [5.117, 10.089, 22.693], [6.593, 6.588, 24.074], [2.634, 1.342, 24.457], [5.446, 8.338, 24.505], [5.018, 8.137, 19.232], [9.256, 1.339, 22.973], [6.711, 1.202, 20.164], [2.591, 3.093, 22.497], [7.844, 6.593, 22.487], [7.943, 6.816, 20.381], [6.25, 6.324, 19.424], [2.634, 8.341, 24.454], [4.005, 8.338, 22.983], [9.153, 8.407, 20.865], [10.435, 8.441, 18.722], [5.446, 4.838, 24.505], [7.885, 8.34, 24.442], [5.567, 5.286, 16.989], [2.594, 9.942, 20.32], [10.338, 1.247, 18.295], [0.192, 8.338, 24.502], [5.117, 3.089, 22.693], [5.264, 0.492, 15.147], [6.593, 10.088, 24.075], [9.257, 8.339, 22.972], [8.924, 10.187, 18.535], [0.497, 6.483, 19.008], [6.606, 8.664, 20.327], [5.118, 6.588, 22.691], [4.004, 4.838, 22.984], [2.591, 10.095, 22.498], [9.052, 2.86, 18.653], [10.203, 6.396, 15.36], [1.04, 4.657, 16.897], [3.818, 6.95, 15.948], [0.087, 2.12, 12.098], [2.501, 2.843, 15.944], [5.176, 1.289, 18.245], [3.907, 9.753, 18.834], [7.297, 9.797, 16.032], [8.74, 4.906, 20.67], [3.586, 6.594, 18.777], [0.011, 10.089, 14.644], [2.785, 8.717, 11.288], [7.635, 3.156, 16.615], [8.528, 7.464, 18.549]]}, "structure_after_r2SCAN": {"cell_angstrom": [10.5, 10.5, 30.0], "elements": "O O O O O O Si O Si Si Si O O O O O Si Si Si O O O O O O Si Si Si O O O Si O O O O Si O O O O Si O O O O Si Si O O Si Si O O Si O O O O O Si Si Si Si O O O Si O O O Si O O Hf O O Hf O Hf O O O Hf O Hf O O O O Hf O Hf Hf Hf Hf O O O O O O Hf O O O Hf O Hf O O O O Hf O O Hf Hf O O O Hf O O Hf O Hf O O O Hf Hf O O O Hf Hf O O O O Hf O O Ba O Ba Tl Ba Tl O Ba O O Tl O Tl O", "tags": "10111001101101000101001001100010000101111001000010001111001111100101010121112212222122111221211121121122211112112222121221122112211122122111222111111111111111", "positions_angstrom": [[8.003, 2.71, 10.006], [5.072, 6.774, 6.792], [5.365, 8.054, 10.979], [7.723, 4.335, 11.847], [0.681, 8.25, 12.334], [7.881, 7.636, 6.455], [1.552, 8.604, 6.797], [7.81, 8.632, 11.27], [4.229, 4.679, 9.937], [4.148, 9.952, 6.63], [7.764, 10.21, 11.674], [3.559, 3.321, 10.681], [2.979, 3.093, 6.699], [3.844, 5.734, 11.081], [3.766, 5.393, 8.522], [9.77, 1.144, 8.886], [4.413, 2.364, 6.931], [5.153, 0.331, 13.546], [8.202, 1.289, 9.29], [3.843, 4.597, 13.687], [1.189, 4.68, 8.281], [5.832, 3.13, 6.623], [1.622, 0.272, 12.552], [2.469, 7.542, 7.662], [9.342, 5.638, 5.734], [0.651, 6.731, 11.804], [4.308, 2.091, 11.481], [9.357, 4.074, 6.18], [6.7, 7.83, 8.646], [0.802, 9.751, 7.661], [1.016, 6.614, 10.226], [0.252, 5.694, 9.142], [4.373, 0.968, 6.082], [9.897, 6.681, 8.142], [2.63, 5.498, 6.199], [7.555, 6.362, 10.454], [3.447, 0.871, 9.084], [5.885, 2.439, 11.499], [0.655, 9.867, 10.238], [5.828, 4.369, 9.821], [9.675, 6.168, 12.208], [7.42, 2.819, 6.902], [1.883, 1.278, 8.9], [1.706, 5.813, 12.638], [0.444, 3.66, 6.092], [4.423, 2.023, 8.519], [1.805, 4.212, 6.824], [0.62, 0.262, 8.9], [6.489, 0.057, 12.635], [3.784, 10.035, 8.222], [9.432, 7.019, 6.601], [6.34, 7.835, 7.069], [4.186, 1.587, 13.032], [9.68, 4.85, 10.027], [6.823, 7.778, 10.292], [3.894, 7.148, 13.08], [8.34, 2.939, 5.494], [7.462, 1.465, 7.836], [4.38, 9.445, 13.222], [3.921, 0.761, 10.621], [3.363, 5.657, 12.644], [8.67, 5.458, 11.156], [4.159, 8.377, 12.022], [3.541, 6.37, 7.247], [8.438, 3.956, 7.578], [7.451, 0.205, 10.143], [2.795, 9.296, 5.924], [6.833, 3.488, 10.772], [5.598, 9.187, 6.504], [9.017, 0.235, 12.473], [0.24, 7.899, 6.058], [1.457, 9.519, 11.612], [9.379, 3.522, 22.031], [5.345, 5.26, 20.329], [3.687, 6.937, 19.95], [10.702, 1.742, 20.386], [9.378, 10.523, 22.032], [5.54, 1.768, 22.529], [1.582, 1.826, 16.205], [2.875, 7.017, 23.624], [9.422, 1.77, 23.989], [11.907, 7.019, 22.23], [11.906, 3.519, 22.232], [9.284, 3.348, 19.895], [4.169, 5.268, 24.0], [2.875, 3.517, 23.624], [2.753, 5.136, 20.071], [5.083, 3.738, 18.097], [2.591, 10.816, 18.678], [9.422, 5.27, 23.987], [8.129, 3.517, 23.618], [5.3, 8.682, 20.475], [10.792, 5.268, 22.516], [4.096, 3.592, 19.867], [8.598, 7.002, 16.774], [9.424, 10.594, 19.936], [1.729, 1.768, 24.044], [2.516, 3.125, 18.693], [4.908, 1.771, 20.356], [6.982, 1.767, 24.05], [10.102, 5.558, 16.895], [7.181, 8.594, 16.918], [2.875, 10.517, 23.624], [1.728, 5.269, 24.046], [4.128, 7.021, 22.042], [7.823, 4.083, 18.846], [1.419, 4.989, 18.312], [9.222, 7.815, 15.157], [6.354, 5.269, 18.36], [11.905, 10.517, 22.233], [2.86, 8.776, 19.985], [2.3, 8.69, 16.637], [6.653, 10.518, 22.237], [8.129, 7.016, 23.618], [4.17, 1.771, 24.001], [6.982, 8.766, 24.049], [6.527, 8.572, 18.819], [10.792, 1.768, 22.517], [8.184, 1.602, 19.729], [4.127, 3.522, 22.041], [9.38, 7.022, 22.031], [9.46, 7.235, 19.878], [7.741, 6.759, 18.937], [4.17, 8.77, 23.998], [5.541, 8.767, 22.527], [10.683, 8.828, 20.398], [11.973, 8.894, 18.43], [6.982, 5.267, 24.049], [9.421, 8.769, 23.986], [6.94, 5.779, 16.509], [4.147, 10.405, 19.886], [11.736, 1.69, 18.098], [1.728, 8.766, 24.046], [6.653, 3.518, 22.237], [5.524, 0.464, 15.066], [8.129, 10.516, 23.619], [10.793, 8.768, 22.516], [10.47, 10.527, 18.176], [1.913, 6.926, 18.731], [8.125, 9.047, 19.922], [6.654, 7.017, 22.235], [5.54, 5.267, 22.528], [4.127, 10.524, 22.042], [10.451, 3.314, 18.252], [11.606, 6.78, 15.195], [2.432, 5.132, 16.694], [4.734, 7.812, 15.81], [0.089, 2.079, 12.287], [3.812, 3.104, 15.72], [6.739, 1.73, 17.71], [5.46, 10.221, 18.407], [8.215, 10.135, 15.07], [10.27, 5.316, 20.186], [5.035, 7.062, 18.375], [1.155, 10.32, 15.064], [2.865, 8.786, 11.17], [9.251, 3.577, 16.051], [10.04, 7.876, 18.075]]}, "run_times": ["melt and quench of 2 cells with the learned potential PET-MAD, 64 runs (158 atoms): 1,939 to 5,186 s each on 4 vCPUs (AMD EPYC, Intel Xeon).", "r²SCAN relaxation, 123 runs (158 atoms): 122 to 1,612 s each on 16 vCPUs (AMD EPYC, Intel Xeon).", "HSE06 single point, 4 runs (158 atoms): 371 to 1,193 s each on 16 vCPUs (AMD EPYC, Intel Xeon)."]}